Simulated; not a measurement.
{"material": "amorphous SiO₂/largely crystalline HfO₂ with an oxide layer of 75% Pr and 25% Ba", "family": "dipole layers between amorphous silica and largely crystalline hafnia", "design": {"dopant": "Ba", "codopant": "Pr", "share": 75}, "added_cations_1e14_per_cm2": {"Ba": 1.81, "Pr": 5.44}, "method": "Learned potentials made this structure. NEP89 quenched the two films, and PET-MAD relaxed them, and then, with every mass set to 25 u, melted the middle of the stack at 5000 K, held it at 3200 K for 4.5 ps, cooled it to 1400 K in 9 ps and then to 100 K, and relaxed it. r²SCAN in our DFT code at 500 eV (PAW, Γ point, dipole correction) then relaxed it for up to 12 steps, towards 0.12 eV/Å. Atoms tagged 0 stayed where the potentials put them, and those tagged 2 moved as one body. The undoped stacks' and crystalline oxides' values were calculated beforehand in our DFT code, with the same PAW files. A threshold shift is the vacuum step of a blank, which is the same stack with a layer of HfO₂, less this stack's. The learned potential is poor for open 4f shells, so it melted La in place of Pr, and only the DFT relaxation tells the two apart. There Pr is trivalent, with its 4f electrons held in the core, so their levels are left out of the gap.", "check_against_measurements": "This method missed its check: for six elements, differences between mean shifts were 0.32 V off, where 0.25 was allowed and predicting no change gives 0.44. That supports a large change's direction, and not its size. The other quantities are unchecked. No measured shift was compared for Ba. No measured shift was compared for Pr.", "limits": "There is no silicon channel, gate metal or fixed charge, and the layer was put at the interface by hand. The potentials have no explicit long-range electrostatics. PET-MAD's energies favour large dipoles more than r²SCAN's do, so it probably exaggerates differences between layers. The slab's free faces can set its gap. The melt's height is fixed by an assumed volume for each oxide, which the added thickness mostly repeats.", "note": "This is one small glass. Its step scatters from glass to glass by 0.6 to 1.2 V, depending on the layer, so only the mean of many is a prediction. A state's shares are as our DFT code divides it among the atoms, and another division would give other shares.", "caution": "Some of these results are doubtful; see the notes after them.", "zero_of_the_shifts": "The blank only adds HfO₂ to HfO₂, which should shift nothing, yet its vacuum step lies 0.26 ± 0.05 V from that of the stack with no layer, for an unknown cause. So the zero of these shifts is unsure by about that much, and those from the blank were mostly more negative than the measured ones.", "threshold_shift_of_all_cells_V": {"mean": -0.905, "standard_error": 0.081, "cells": 128, "mean_from_the_stack_with_no_layer": -0.641}, "r2SCAN": {"vacuum_step_hafnia_less_silica_eV": 0.236, "slab_gap_eV": 3.965, "highest_filled_state_shares": {"O": 0.95, "Si": 0.0, "Hf": 0.04, "Pr": 0.0, "Ba": 0.0}, "lowest_empty_state_shares": {"O": 0.68, "Si": 0.3, "Hf": 0.0, "Pr": 0.01, "Ba": 0.0}, "threshold_shift_V": -2.027, "largest_force_left_eV_per_angstrom": 0.093, "dopants": {"Ba": {"effective_coordination_number": 5.84, "oxygen_bond_angstrom": 2.739, "share_of_its_oxygens_on_Si": 0.64, "share_of_its_oxygens_on_Hf": 0.29}, "Pr": {"effective_coordination_number": 5.45, "oxygen_bond_angstrom": 2.409, "share_of_its_oxygens_on_Si": 0.36, "share_of_its_oxygens_on_Hf": 0.6}}, "Si_O_Si_bridges": 44, "oxygens_on_one_Si": 8, "O_O_bonds": 0}, "structure_from_the_learned_potentials": {"cell_angstrom": [10.5, 10.5, 30.0], "elements": "O O Si O Si O Si O O O O Si O Si O O Si O O O O O O Si O O O O Si O O O Si Si Si O O Si O O Si O Si O O Si Si O O Si O Si Si O Si Si O O O O O O O O O O O Si O O Si Si Hf O O Hf O Hf Hf O O O O O O Hf O Hf O O O O O Hf Hf O Hf Hf O O Hf Hf O O Hf Hf Hf O O Hf O Hf O O O O O O Hf Hf O O O Hf O Hf O O O O O O O O O O O O Hf O O O Hf Hf Pr O O Pr Pr Pr Pr O O O O O O O Pr O Ba O Ba", "tags": "1110001100010010101011111100111101111010010011000101000010111001101101012222221122122222112122221221112112112121112222121212112111211111211211211111111111111111111", "positions_angstrom": [[0.243, 3.66, 11.498], [3.841, 5.889, 9.82], [1.721, 7.555, 11.606], [10.055, 2.446, 9.219], [4.059, 4.326, 6.269], [10.076, 6.903, 8.06], [2.902, 9.712, 13.372], [0.1, 4.277, 14.008], [9.13, 8.247, 6.182], [6.52, 6.773, 8.023], [8.006, 0.011, 6.114], [4.578, 6.778, 10.931], [5.602, 4.932, 6.203], [1.937, 6.441, 5.961], [1.292, 7.62, 10.02], [5.473, 0.71, 6.851], [6.494, 5.539, 13.183], [7.048, 4.171, 8.255], [7.63, 6.691, 13.225], [9.766, 10.467, 7.967], [8.947, 0.265, 10.387], [5.51, 7.835, 10.104], [5.518, 1.802, 12.299], [3.519, 1.799, 9.646], [7.374, 2.765, 10.542], [8.642, 9.108, 12.429], [3.003, 5.303, 5.423], [2.064, 6.485, 7.586], [7.028, 2.56, 12.165], [5.782, 5.321, 14.617], [1.504, 4.368, 9.344], [2.501, 0.783, 13.581], [3.913, 1.186, 6.695], [8.02, 9.543, 11.022], [6.67, 2.835, 9.102], [3.015, 9.058, 14.832], [1.676, 9.019, 12.414], [9.46, 9.825, 6.477], [6.983, 4.057, 12.737], [7.665, 1.368, 8.308], [1.809, 9.397, 6.218], [8.06, 8.21, 10.066], [6.841, 5.403, 7.2], [6.835, 9.361, 8.227], [9.54, 8.023, 14.59], [0.826, 3.081, 10.085], [6.793, 7.977, 9.082], [0.389, 10.054, 5.693], [3.007, 0.001, 5.986], [5.14, 0.294, 11.682], [3.948, 2.685, 5.976], [3.131, 4.571, 9.285], [1.074, 7.456, 8.421], [0.328, 6.162, 5.656], [9.141, 1.09, 8.983], [9.542, 6.713, 6.534], [5.304, 2.128, 8.977], [3.537, 4.511, 7.749], [4.038, 0.557, 10.558], [6.536, 10.174, 11.144], [7.033, 8.958, 14.543], [3.166, 1.264, 8.141], [1.465, 8.93, 7.781], [3.72, 3.364, 10.179], [3.336, 7.389, 11.752], [2.218, 7.992, 5.456], [1.846, 1.831, 10.245], [8.198, 8.14, 13.755], [8.254, 5.712, 6.42], [0.794, 6.37, 12.235], [6.946, 0.243, 7.357], [0.856, 4.751, 12.679], [9.917, 8.857, 24.14], [2.914, 2.36, 22.571], [8.163, 4.764, 24.567], [8.166, 0.95, 23.052], [9.912, 2.362, 22.568], [4.665, 0.95, 23.055], [4.565, 5.189, 19.044], [4.62, 1.23, 20.903], [2.914, 7.608, 22.555], [1.166, 10.002, 24.572], [1.155, 8.958, 20.704], [8.169, 10.006, 24.573], [9.916, 5.08, 22.752], [6.416, 8.858, 24.144], [6.414, 10.334, 22.762], [1.167, 6.195, 23.035], [6.441, 1.038, 19.046], [8.156, 3.659, 20.327], [4.662, 10.005, 24.577], [10.186, 6.588, 18.797], [9.921, 7.608, 22.552], [2.916, 3.613, 24.153], [6.415, 3.616, 24.148], [8.163, 2.32, 24.524], [2.946, 2.643, 20.446], [9.914, 3.614, 24.15], [9.917, 10.334, 22.756], [6.098, 3.77, 18.476], [4.592, 0.011, 19.124], [5.989, 4.037, 16.336], [4.667, 2.318, 24.528], [8.216, 1.215, 20.938], [6.436, 7.587, 20.475], [1.166, 0.949, 23.05], [9.934, 2.651, 20.431], [10.009, 9.277, 18.862], [1.165, 7.559, 24.51], [9.926, 7.819, 20.379], [1.166, 4.758, 24.568], [1.237, 5.206, 19.309], [2.852, 4.009, 18.886], [7.948, 8.922, 20.215], [6.416, 5.081, 22.747], [8.168, 7.566, 24.506], [6.411, 2.36, 22.568], [2.917, 5.078, 22.754], [2.936, 7.877, 20.41], [8.166, 6.198, 23.033], [1.156, 6.467, 20.924], [4.667, 4.762, 24.569], [8.218, 6.48, 20.873], [2.915, 8.856, 24.143], [2.871, 9.293, 18.922], [8.29, 0.08, 19.136], [1.161, 2.315, 24.525], [4.896, 8.93, 20.341], [6.232, 6.59, 18.764], [2.148, 2.762, 15.571], [6.417, 7.611, 22.554], [4.61, 5.308, 16.991], [9.915, 1.316, 18.937], [1.155, 0.124, 17.169], [1.206, 1.245, 20.873], [1.145, 3.779, 20.769], [4.669, 7.565, 24.506], [4.629, 6.431, 20.882], [6.397, 2.573, 20.393], [2.915, 10.333, 22.759], [9.548, 0.985, 15.254], [4.716, 3.746, 20.605], [4.666, 6.197, 23.033], [1.2, 10.464, 19.244], [3.552, 3.041, 13.824], [2.988, 1.315, 18.86], [2.447, 4.492, 12.68], [10.006, 9.292, 16.403], [8.254, 5.163, 18.577], [10.382, 3.051, 16.023], [3.057, 0.713, 16.224], [7.983, 4.029, 16.436], [5.456, 5.96, 11.996], [4.93, 10.168, 17.177], [7.986, 1.63, 13.003], [2.862, 6.534, 18.92], [4.45, 9.796, 12.748], [8.002, 10.166, 17.189], [7.194, 0.703, 15.295], [5.328, 2.377, 15.496], [4.955, 7.736, 16.049], [10.327, 3.923, 18.517], [10.45, 0.946, 12.745]]}, "structure_after_r2SCAN": {"cell_angstrom": [10.5, 10.5, 30.0], "elements": "O O Si O Si O Si O O O O Si O Si O O Si O O O O O O Si O O O O Si O O O Si Si Si O O Si O O Si O Si O O Si Si O O Si O Si Si O Si Si O O O O O O O O O O O Si O O Si Si Hf O O Hf O Hf Hf O O O O O O Hf O Hf O O O O O Hf Hf O Hf Hf O O Hf Hf O O Hf Hf Hf O O Hf O Hf O O O O O O Hf Hf O O O Hf O Hf O O O O O O O O O O O O Hf O O O Hf Hf Pr O O Pr Pr Pr Pr O O O O O O O Pr O Ba O Ba", "tags": "1110001100010010101011111100111101111010010011000101000010111001101101012222221122122222112122221221112112112121112222121212112111211111211211211111111111111111111", "positions_angstrom": [[0.233, 3.771, 11.413], [3.785, 5.963, 9.751], [1.766, 7.614, 11.609], [10.055, 2.446, 9.219], [4.059, 4.326, 6.269], [10.076, 6.903, 8.06], [2.947, 9.871, 13.312], [0.352, 4.218, 13.946], [9.13, 8.247, 6.182], [6.52, 6.773, 8.023], [8.006, 0.011, 6.114], [4.574, 6.814, 10.851], [5.602, 4.932, 6.203], [1.937, 6.441, 5.961], [1.317, 7.635, 10.016], [5.473, 0.71, 6.851], [6.61, 5.557, 12.955], [7.048, 4.171, 8.255], [7.688, 6.735, 13.136], [9.766, 10.467, 7.967], [8.973, 0.246, 10.363], [5.465, 7.903, 10.037], [5.598, 1.875, 12.24], [3.538, 1.832, 9.638], [7.453, 2.692, 10.47], [8.727, 9.118, 12.418], [3.003, 5.303, 5.423], [2.064, 6.485, 7.586], [7.144, 2.561, 12.099], [5.759, 5.204, 14.278], [1.502, 4.393, 9.264], [2.687, 0.971, 13.442], [3.913, 1.186, 6.695], [8.053, 9.546, 11.038], [6.684, 2.818, 9.076], [2.941, 9.268, 14.807], [1.752, 9.116, 12.36], [9.46, 9.825, 6.477], [7.211, 4.109, 12.526], [7.665, 1.368, 8.308], [1.809, 9.397, 6.218], [8.045, 8.202, 10.081], [6.841, 5.403, 7.2], [6.835, 9.361, 8.227], [9.52, 8.044, 14.675], [0.824, 3.136, 10.038], [6.793, 7.977, 9.082], [0.389, 10.054, 5.693], [3.007, 0.001, 5.986], [5.186, 0.343, 11.677], [3.948, 2.685, 5.976], [3.123, 4.602, 9.277], [1.074, 7.456, 8.421], [0.328, 6.162, 5.656], [9.141, 1.09, 8.983], [9.542, 6.713, 6.534], [5.309, 2.137, 8.958], [3.537, 4.511, 7.749], [4.06, 0.604, 10.569], [6.571, 10.196, 11.134], [7.026, 8.991, 14.421], [3.166, 1.264, 8.141], [1.465, 8.93, 7.781], [3.752, 3.406, 10.149], [3.383, 7.404, 11.754], [2.218, 7.992, 5.456], [1.86, 1.898, 10.212], [8.248, 8.174, 13.744], [8.254, 5.712, 6.42], [0.848, 6.446, 12.276], [6.946, 0.243, 7.357], [0.967, 4.79, 12.597], [10.586, 9.224, 23.75], [3.583, 2.727, 22.181], [8.832, 5.131, 24.176], [8.835, 1.317, 22.661], [10.581, 2.729, 22.178], [5.334, 1.317, 22.664], [5.24, 5.517, 18.78], [5.284, 1.562, 20.493], [3.583, 7.974, 22.164], [1.835, 10.369, 24.182], [1.846, 9.327, 20.312], [8.838, 10.373, 24.182], [10.585, 5.447, 22.362], [7.085, 9.226, 23.754], [7.083, 10.701, 22.372], [1.836, 6.562, 22.644], [7.112, 1.362, 18.63], [8.8, 4.029, 19.924], [5.331, 10.372, 24.187], [10.83, 6.935, 18.402], [10.59, 7.975, 22.162], [3.585, 3.98, 23.762], [7.084, 3.983, 23.758], [8.832, 2.687, 24.134], [3.597, 2.992, 20.075], [10.583, 3.981, 23.76], [10.586, 10.701, 22.366], [6.701, 4.042, 18.205], [5.26, 0.374, 18.711], [6.493, 4.166, 16.107], [5.336, 2.685, 24.138], [8.848, 1.59, 20.562], [7.131, 7.942, 20.099], [1.835, 1.316, 22.66], [10.563, 3.03, 20.048], [10.691, 9.625, 18.505], [1.834, 7.926, 24.12], [10.599, 8.158, 20.002], [1.835, 5.125, 24.178], [1.887, 5.557, 18.921], [3.519, 4.37, 18.565], [8.66, 9.278, 19.96], [7.085, 5.448, 22.356], [8.837, 7.932, 24.116], [7.08, 2.728, 22.177], [3.586, 5.445, 22.364], [3.598, 8.249, 20.004], [8.835, 6.566, 22.642], [1.841, 6.833, 20.519], [5.336, 5.129, 24.178], [8.893, 6.821, 20.471], [3.584, 9.223, 23.752], [3.505, 9.654, 18.45], [8.943, 0.377, 18.806], [1.83, 2.682, 24.135], [5.568, 9.27, 19.86], [6.911, 6.899, 18.421], [2.7, 3.092, 15.365], [7.086, 7.978, 22.164], [5.253, 5.571, 16.744], [10.488, 1.694, 18.544], [1.611, 0.698, 16.828], [1.857, 1.616, 20.466], [1.781, 4.152, 20.39], [5.338, 7.932, 24.116], [5.295, 6.811, 20.511], [7.058, 2.904, 20.017], [3.584, 10.7, 22.368], [9.917, 1.018, 15.042], [5.361, 4.089, 20.321], [5.335, 6.564, 22.643], [1.848, 10.843, 18.857], [3.984, 3.462, 13.612], [3.656, 1.668, 18.45], [2.539, 4.555, 12.381], [10.62, 9.517, 16.088], [8.882, 5.509, 18.16], [10.911, 2.988, 15.988], [3.591, 1.022, 15.906], [8.462, 4.247, 16.14], [5.567, 5.923, 11.751], [5.569, 10.48, 16.752], [8.079, 1.615, 12.929], [3.54, 6.906, 18.508], [4.519, 9.824, 12.743], [8.569, 10.176, 16.987], [7.457, 0.668, 15.244], [5.761, 2.489, 15.337], [5.042, 7.948, 15.968], [10.97, 4.254, 18.147], [10.608, 1.168, 12.619]]}, "notes_on_the_results": {"known_limit": "Where our DFT code holds a lanthanide's 4f shell in the core, it uses pslibrary's PAW files with an added f projector. That projector was set by agreement with VASP, so a repeat in VASP isn't wholly independent. "}, "run_times": ["melt and quench of 2 cells with the learned potential PET-MAD, 64 runs (163 atoms): 4,009 to 5,451 s each on 4 vCPUs (AMD EPYC).", "r²SCAN relaxation in our DFT code, 128 runs (163 atoms): 138 to 1,197 s each on 16 vCPUs (AMD EPYC, Intel Xeon).", "HSE06 single point in our DFT code, 4 runs (163 atoms): 580 to 788 s each on 16 vCPUs (AMD EPYC)."]}